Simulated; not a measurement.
{"series": "Bi adatoms on faces of Ru", "what_changes": "the face", "about": "These values are gathered from the members' own records, and the series may have further members that aren't given here. A pair of members is compared in the methods that have both. The methods disagree on it if two put it in opposite orders, each by more than any stated margin, and it's otherwise too close to tell if one is within that margin. Signs are counted likewise. A percentage is null where the mean size is within the margin. Agreement between methods doesn't show that they're right.", "quantities": [{"quantity": "barrier for hopping, in the easiest direction, in eV", "methods_and_checks": ["Plane-wave PAW in the DFT code. Sites and paths were searched on a learned potential that was corrected to each member's first method, and were converged in every semilocal one, while any hybrid's values are single points. A barrier for hopping is the highest saddle on the lowest route that was found from the adatom's lowest site to a copy of it, less that site's energy. On flat faces, mostly of metals, r²SCAN+rVV10's barriers have a median error of 26% against 87 measurements, which misses our mark of 20%."], "members": [{"member": "Ru(0001)", "r²SCAN+rVV10": 0.122, "PBEsol": 0.109, "RPBE": 0.096}, {"member": "Ru(10-10)", "note": "Its own record lists a doubt.", "PBEsol": 0.276, "r²SCAN+rVV10": 0.34, "RPBE": 0.27}], "agreement": {"margin": 0.02, "all methods": {"on_each_member's_sign": {"agree": 2, "disagree": 0}, "on_each_pair's_order": {"agree": 1, "disagree": 0}}, "PBEsol against r²SCAN+rVV10": {"on_each_member's_sign": {"agree": 2, "disagree": 0}, "on_each_pair's_order": {"agree": 1, "disagree": 0}, "mean_difference": -0.0385, "mean_absolute_difference_as_percent_of_the_mean_size": 16.7, "mean_absolute_difference_in_changes_between_members_as_percent_of_their_mean_size": 23.4}, "RPBE against r²SCAN+rVV10": {"on_each_member's_sign": {"agree": 2, "disagree": 0}, "on_each_pair's_order": {"agree": 1, "disagree": 0}, "mean_difference": -0.048, "mean_absolute_difference_as_percent_of_the_mean_size": 20.8, "mean_absolute_difference_in_changes_between_members_as_percent_of_their_mean_size": 20.2}}}, {"quantity": "adsorption energy, in eV", "methods_and_checks": ["Plane-wave PAW in the DFT code. Sites and paths were searched on a learned potential that was corrected to each member's first method, and were converged in every semilocal one, while any hybrid's values are single points. An adsorption energy is from the clean slab and the free atom, and is negative where the atom binds. Against 26 measured adsorption energies of metal atoms, nearly all on metals, r²SCAN+rVV10's median error is 26% (0.53 eV; always guessing the measured median gives 15%), and it binds too strongly in 21. That misses our mark of 10%."], "members": [{"member": "Ru(0001)", "r²SCAN+rVV10": -4.301, "PBEsol": -4.575, "RPBE": -3.604}, {"member": "Ru(10-10)", "note": "Its own record lists a doubt.", "PBEsol": -5.136, "r²SCAN+rVV10": -4.842, "RPBE": -4.074}], "agreement": {"margin": 0.02, "all methods": {"on_each_member's_sign": {"agree": 2, "disagree": 0}, "on_each_pair's_order": {"agree": 1, "disagree": 0}}, "PBEsol against r²SCAN+rVV10": {"on_each_member's_sign": {"agree": 2, "disagree": 0}, "on_each_pair's_order": {"agree": 1, "disagree": 0}, "mean_difference": -0.284, "mean_absolute_difference_as_percent_of_the_mean_size": 6.2, "mean_absolute_difference_in_changes_between_members_as_percent_of_their_mean_size": 3.7}, "RPBE against r²SCAN+rVV10": {"on_each_member's_sign": {"agree": 2, "disagree": 0}, "on_each_pair's_order": {"agree": 1, "disagree": 0}, "mean_difference": 0.732, "mean_absolute_difference_as_percent_of_the_mean_size": 16.0, "mean_absolute_difference_in_changes_between_members_as_percent_of_their_mean_size": 13.1}}}]}